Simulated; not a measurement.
{"formula": "TiNBr", "space_group": "Pmmn", "property": "point defect", "of": {"defect": "O on N's site"}, "method": {"name": "HSE06 supercell at one k-point, with the atoms held where r²SCAN+rVV10 left them after a search in PBEsol, and corrected for its size", "program": "VASP 6.6.1, with our DFT code for the band gap and the permittivities, and pydefect 0.10.1 for the correction"}, "notes": ["Charges from +1 to −1 were calculated, in a supercell of 48 atoms whose images lie 10.3 Å apart. There, at one mean-value k-point, away from Γ, VASP relaxed nine defect structures with PBEsol, and then, with r²SCAN+rVV10, the best at each charge that the defect held. A relaxation stops, often at its first step in the second functional, once it is predicted to gain under 4 meV more in the first or 8 meV in the second, and that gain is counted. One that runs out of steps may have up to 50 meV left. The size correction (after Kumagai and Oba) uses a static permittivity of 5 to 78 by axis.", "Only the nearest neighbours are listed, so longer bonds may be left out.", "A shallow level's depth isn't the hybrid's own, since the model takes its mass and permittivity from the study in r²SCAN."], "caution": "Some of these results are doubtful; see the notes after them.", "structure": {"origin_choice": 2, "cell": {"a": 3.354, "b": 3.913, "c": 8.333}, "sites": [["Ti", "2a", 0.25, 0.25, 0.0903], ["N", "2b", 0.25, 0.75, 0.041], ["Br", "2b", 0.25, 0.75, 0.6718]], "relaxed_in": "r²SCAN+rVV10", "starting_structure": "a measured one from the Crystallography Open Database"}, "values": {"host_band_gap_eV": 1.6, "stable_charges": [1, 0], "further_charges_may_be_stable": true, "transition_levels": [{"charges": "+1/0", "above_valence_band_eV": 1.59, "below_conduction_band_eV": 0.01, "kind": "shallow donor"}]}, "ground_state": {"method": "r²SCAN+rVV10", "program": "our DFT code", "energy_above_hull_meV_per_atom": 0, "magnetic_order": "none"}, "notes_on_the_results": {"notes": ["VASP then ran HSE06 on two of the defect's structures and on the perfect cell, with the atoms held. Those are the states that were stable in r²SCAN or might become so, and the hybrid hasn't tested any other charge. The valence-band top is the perfect cell's highest level, moved by r²SCAN's step from its k-point to the true top, and the gap of 1.6 eV is HSE06's by our DFT code.", "As the Fermi level rises through the gap, the defect's charge goes from +1 to 0. (+1/0) is shallow: no deeper state of its electron was found, and a hydrogen-like model with a calculated band mass of 0.4 free-electron masses binds it by roughly 0.01 eV. No negative state was found to be stable in the gap.", "Counting from the valence-band top, the study from r²SCAN+rVV10's energies, in the same gap, has (+1/0) shallow, about 0.01 eV from the conduction-band bottom by a hydrogen-like model.", "At a charge of +1, it has 4 Ti at 2.06 Å, where N had 4 Ti at 2.00 Å.", "In HSE06 some of the charge is in a band at a charge of 0, so that state is left out.", "At a charge of −1 the extra electrons spread widely from each of the search's usual starting structures that settled in PBEsol, whose conduction band lies too low. So three distorted starting structures were relaxed again at a k-point where that band lies 0.66 eV higher. None gave a settled structure with those electrons localised in the gap. A DX centre isn't ruled out.", "These further numbers aren't settled. A state at a charge of 0 isn't counted, since some of the charge is in a band. If it is counted, then by HSE06's own states, at +1 and 0, (+1/0) lies 0.06 eV inside the conduction band. The energy of so spread an electron depends on the cell. At its one k-point, the perfect crystal's lowest empty level lies 0.44 eV above the conduction-band bottom, and the electron gains up to 0.15 eV by exchange with itself.", "The remaining notes are on the crystal's structure and ground state.", "At its size, the gap in r²SCAN+rVV10 is typically 20 to 40% too narrow, by our tests, and can be under half the real one."], "on_the_method": {"known_error": "Twenty donors' levels were 0.13 eV from measured ones on average, but the eight deeper than 0.1 eV were 0.3 off and the worst 1.2."}}, "run_times": {"this_property": ["Our DFT code, r²SCAN single point, 2 runs (6 atoms): 5 s (336 k-points) and 7 s (80 k-points) on 4 vCPUs.", "Our DFT code, r²SCAN single point with band energies, 2 runs (6 atoms, 210 k-points): 4 s (bands at 12 k-points) and 13 s (bands at 219 k-points) on 4 vCPUs.", "Our DFT code, HSE06 single point (6 atoms, 128 k-points): 12 s on 16 vCPUs (Intel Xeon).", "Our DFT code, r²SCAN single point with band energies (6 atoms, 216 k-points, bands at 4 k-points): 7 s on 4 vCPUs (Intel Xeon).", "Our DFT code, r²SCAN DFPT Γ-point phonons, permittivity and Born charges with their ground state (6 atoms, 210 k-points, 1,666-point k-mesh for the density and further k-points of its own for the field's response): 2.3 min on 16 vCPUs (Intel Xeon).", "pydefect, finite-size charge corrections, 9 runs: 2 to 3 s each on 4 vCPUs, summing to 19 s.", "Its runs, timed or not, include those on the perfect crystal, and the semilocal search for the defect's structures."]}}